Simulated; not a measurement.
{"formula": "HgZnTe2", "space_group": "P-4m2", "property": "point defect", "of": {"defect": "La on Hg's site"}, "method": {"name": "DD-RSH-CAM supercell at one k-point, with the atoms held where r²SCAN+rVV10 left them after a search in PBEsol, and corrected for its size", "program": "VASP 6.6.1, with our DFT code for the band gap and the permittivities, and pydefect 0.10.1 for the correction", "known_error": "Seventeen donors' levels were 0.19 eV from measured ones on average, but the six deeper than 0.1 eV were 0.4 off and the worst 1.7."}, "notes": ["Charges from +1 to −1 were calculated, in a supercell of 48 atoms whose images lie 11.8 Å apart. There, at one mean-value k-point, away from Γ, VASP relaxed twelve defect structures with PBEsol, and then, with r²SCAN+rVV10, the best at each charge that the defect held. A relaxation stops, often at its first step in the second functional, once it is predicted to gain under 4 meV more in the first or 8 meV in the second, and that gain is counted. One that runs out of steps may have up to 50 meV left. The size correction (after Kumagai and Oba) uses a static permittivity of 14.2 to 17.1 by axis. Across a direct gap of only 0.54 eV that permittivity may be too large, and so the correction too small.", "Where La has a partly filled d or f shell, its levels are less sure, since its structures and spins come from semilocal functionals, and a hybrid too can misplace such a shell.", "A shallow level's depth isn't the hybrid's own, since the model takes its mass and permittivity from the study in r²SCAN.", "The remaining notes are on the crystal's structure and ground state.", "The ground state's two gaps alone don't show whether spin–orbit coupling has inverted the bands.", "Without spin–orbit coupling, a narrow gap in r²SCAN+rVV10 of a compound of Sb, Te, Hg or Tl can be too wide as well as too narrow.", "With spin–orbit coupling a gap in r²SCAN+rVV10 is usually too narrow, unless the bands are inverted, so it needn't be nearer the real one than the gap without."], "caution": "Some of these results are doubtful; see the notes after them.", "structure": {"cell": {"a": 4.439, "c": 6.341}, "sites": [["Hg", "1a", 0, 0, 0], ["Zn", "1c", 0.5, 0.5, 0.5], ["Te", "2g", 0, 0.5, 0.2717]], "relaxed_in": "r²SCAN+rVV10", "starting_structure": "a calculated one from the Materials Project"}, "values": {"host_band_gap_eV": 1.26, "stable_charges": [1, 0], "transition_levels": [{"charges": "+1/0", "above_valence_band_eV": 1.26, "below_conduction_band_eV": 0.0, "kind": "shallow donor"}]}, "ground_state": {"method": "r²SCAN+rVV10", "program": "our DFT code", "energy_above_hull_meV_per_atom": 11, "magnetic_order": "none"}, "notes_on_the_results": {"notes": ["VASP then ran DD-RSH-CAM on three of the defect's structures and on the perfect cell, with the atoms held. Those are the states that were stable in r²SCAN or might become so, with any other spin that lay lowest in PBEsol but that neither of the two could hold, and the hybrid hasn't tested any other charge. The valence-band top is the perfect cell's highest level, moved by r²SCAN's step from its k-point to the true top, and the gap of 1.3 eV is DD-RSH-CAM's by our DFT code. These values leave out spin–orbit coupling, which narrows the ground state's gap by 0.25 eV. DD-RSH-CAM's share of exact exchange falls from 100% at short range to 10% at long range, which is the inverse of the crystal's electronic permittivity, and is half way between at 0.4 Å.", "As the Fermi level rises through the gap, the defect's charge goes from +1 to 0. (+1/0) is shallow: no deeper state of its electron was found, and a hydrogen-like model with a calculated band mass of 0.075 free-electron masses binds it by under 0.01 eV. No negative state was found to be stable in the gap (though the crossing (+1/−1) lies only 0.13 eV inside the conduction band).", "Counting from the valence-band top, the study from r²SCAN+rVV10's energies, in HSE06's gap of 1.0 eV, has (+1/0) shallow, under 0.01 eV from the conduction-band bottom by a hydrogen-like model.", "At a charge of +1, it has 6 Te at 3.05 to 3.48 Å, 1 Hg at 3.30 Å and 2 Zn at 3.30 Å, where Hg had 4 Te at 2.81 Å (of which 1 Te is now 4.32 Å away), and lies 2.0 Å off the site.", "At a charge of +1 it has moved so far that it is really an interstitial beside a vacancy. Only the nearest neighbours are listed, so longer bonds may be left out.", "The remaining notes are on the crystal's structure and ground state.", "Another structure of this formula, one built by analogy in space group I-42d, lies 8 meV per atom below the crystal."]}, "run_times": {"this_property": ["Our DFT code, r²SCAN DFPT permittivity and Born charges with their ground state (4 atoms, 294 k-points, further k-points of its own for the field's response): 58 s on 4 vCPUs (AMD EPYC).", "Our DFT code, RPA@r²SCAN dielectric matrix at one q-point with its ground state (4 atoms, 4 k-points, 1,122 empty bands, 150 eV screening cutoff): 12 s on 16 vCPUs (Intel Xeon).", "Our DFT code, DD-RSH-CAM single point (4 atoms, 108 k-points): 34 s on 16 vCPUs (Intel Xeon).", "Our DFT code, r²SCAN single point, 2 runs (4 atoms): 7 s (72 k-points) and 8 s (294 k-points) on 4 vCPUs (AMD EPYC).", "Our DFT code, r²SCAN single point with band energies, 2 runs (4 atoms, 245 k-points): 7 s (bands at 3 k-points) and 15 s (bands at 100 k-points) on 4 vCPUs (AMD EPYC).", "Our DFT code, HSE06 single point (4 atoms, 108 k-points): 26 s on 16 vCPUs (Intel Xeon).", "Our DFT code, r²SCAN single point with band energies (4 atoms, 245 k-points, bands at 4 k-points): 8 s on 4 vCPUs (Intel Xeon).", "Our DFT code, r²SCAN DFPT Γ-point phonons, permittivity and Born charges with their ground state (4 atoms, 294 k-points, further k-points of its own for the field's response): 88 s on 16 vCPUs (Intel Xeon).", "pydefect, finite-size charge corrections, 15 runs: 2 to 5 s each on 4 vCPUs (Intel Xeon), summing to 50 s.", "Its runs, timed or not, include those on the perfect crystal, and the semilocal search for the defect's structures."]}}